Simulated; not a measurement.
{"formula": "Zr3Te", "space_group": "I-4", "property": "surface energy and work function", "of": {"face": "(1 0 0)", "termination": "Zr, with Te at 0.15 Å beneath it as cut"}, "method": {"name": "r²SCAN on a slab", "program": "dft", "known_error": "In our r²SCAN tests, work functions were 0.2 eV too low on average and up to 0.7 (37 faces of 16 crystals), and five elements' mean surface energies within 21% of measurement; compounds' are untested."}, "notes": ["The surface stress is rough: in our test on one face of a metal, it went from 0.8 to 1.9 N/m with the mesh and the thickness.", "The cut breaks 24.8 Zr–Zr (3.01 to 3.63 Å) and 12.4 Zr–Te (2.92 to 3.05 Å) bonds per nm², for the two new faces together.", "The slab is bare and stoichiometric. A learned potential (PET-OMat) chose its cut and starting positions, from which r²SCAN relaxed it. A reconstruction may have been missed, and no other thickness was tried.", "The values leave out spin–orbit coupling."], "values": {"surface_energy_J_per_m2": 1.55, "work_function_eV": 3.23, "tensile_surface_stress_averaged_over_directions_N_per_m": 0.4, "outer_atoms_move_out_from_slab_middle_A": {"Zr": -0.36}}, "structure": {"cell": {"a": 11.392, "c": 5.664}, "sites": [["Zr", "8g", 0.0195, 0.1414, 0.2276], ["Zr", "8g", 0.0823, 0.6032, 0.0386], ["Zr", "8g", 0.1856, 0.7171, 0.4871], ["Te", "8g", 0.0329, 0.2113, 0.7264]], "relaxed_in": "r²SCAN", "starting_structure": "a calculated one from the Materials Project", "slab": {"atoms": 32, "thickness_A": 11.4, "surface_cell": {"a": 5.66, "b": 11.39, "gamma": 90.0}}}, "ground_state": {"method": "r²SCAN", "program": "dft", "energy_above_hull_meV_per_atom": 0, "magnetic_order": "none"}, "run_times": {"this_property": ["The learned potential PET-OMat, first guess at the structure, which DFT may not use (16 atoms): 11 s on 4 vCPUs (Intel Xeon).", "The learned potential PET-OMat, screening and relaxations of candidate slabs, 3 runs (at most 112 atoms): from 80 s (1 face) to 3.4 min (15 faces) on 16 vCPUs (AMD EPYC), summing to 6.4 min.", "r²SCAN relaxation in a fixed cell, 4 runs (cell with vacuum): from 4.8 min (32 atoms, 28 k-points, 6 steps) to 16 min (48 atoms, 25 k-points, 7 steps) on 16 vCPUs (AMD EPYC), summing to 47 min.", "r²SCAN single point, 7 runs: from 64 s (32 atoms, 50 k-points, cell with vacuum) to 4.0 min (48 atoms, 49 k-points, cell with vacuum) on 16 vCPUs (AMD EPYC), summing to 21 min.", "Together these used 20 vCPU-hours.", "These runs were for 4 cuts of its faces together."]}}